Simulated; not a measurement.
{"formula": "C16H16N2O2", "space_group": "P-1", "property": "band gap", "method": {"name": "HSE06, without phonons or spin–orbit coupling, but for the values that name the coupling", "program": "dft", "known_error": ""}, "notes": ["Coordinates of k are in the reciprocal axes of the conventional cell."], "structure": {"cell": {"a": 5.411, "b": 6.603, "c": 9.652, "alpha": 103.08, "beta": 96.65, "gamma": 106.79}, "sites": [["C", "2i", 0.0414, 0.1858, 0.4043], ["C", "2i", 0.058, 0.3589, 0.3254], ["C", "2i", 0.0602, 0.0846, 0.96], ["C", "2i", 0.0893, 0.6843, 0.1772], ["C", "2i", 0.154, 0.4695, 0.8289], ["C", "2i", 0.1661, 0.6289, 0.7551], ["C", "2i", 0.2987, 0.5148, 0.3303], ["C", "2i", 0.3153, 0.6758, 0.2581], ["H", "2i", 0.1076, 0.9697, 0.6571], ["H", "2i", 0.012, 0.7654, 0.4901], ["H", "2i", 0.229, 0.1556, 0.4233], ["H", "2i", 0.3059, 0.907, 0.08], ["H", "2i", 0.3303, 0.4692, 0.8938], ["H", "2i", 0.3559, 0.7503, 0.764], ["H", "2i", 0.478, 0.5084, 0.3891], ["H", "2i", 0.5045, 0.7918, 0.2599], ["O", "2i", 0.2955, 0.1395, 0.9541], ["N", "2i", 0.1229, 0.8441, 0.1005]], "relaxed_in": "r²SCAN+rVV10", "starting_structure": "a measured one from the Crystallography Open Database"}, "values": {"band_gap_eV": 3.41, "gap_type": "indirect", "valence_top_at": "Γ", "conduction_bottom_at": "zone-boundary point k = (0, 0, 0.5)", "least_direct_gap_eV": 3.44, "least_direct_gap_at": "Γ", "band_gap_with_spin_orbit_eV": 3.41}, "ground_state": {"method": "r²SCAN+rVV10", "program": "dft", "energy_above_hull_meV_per_atom": 144, "band_gap_eV": 2.67, "magnetic_order": "none"}, "notes_on_the_results": {"notes": ["Spin–orbit coupling doesn't change the gap in r²SCAN on this structure, and so is taken not to change HSE06's.", "The remaining notes are on the crystal's structure and ground state.", "Its volume ends 8% smaller than in the measured structure from which it began. The calculation leaves out thermal and zero-point expansion."]}, "run_times": {"this_property": ["HSE06 single point with band energies (36 atoms, 40 k-points, bands at 4 k-points): 28 s on 16 vCPUs (AMD EPYC).", "r²SCAN single point, 2 runs (36 atoms): 7 s (40 k-points) and 13 s (140 k-points) on 16 vCPUs (AMD EPYC).", "r²SCAN single point with band energies, 2 runs (36 atoms, 40 k-points): 6 s (bands at 14 k-points) and 11 s (bands at 128 k-points) on 16 vCPUs (AMD EPYC).", "r²SCAN+SOC single point with band energies (36 atoms, 40 k-points, with a search for the band edges over many further k-points): 17 s on 16 vCPUs (AMD EPYC).", "Together these used 22 vCPU-minutes.", "Of these, the runs added for a study of the band edges with spin–orbit coupling (methods run: r²SCAN, r²SCAN+SOC) used 14 vCPU-minutes.", "A calculation may also rest on runs that weren't added for it."]}}